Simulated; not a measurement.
{"formula": "LaY3Mg4", "space_group": "P4/mmm", "property": "orbital make-up of the electronic states", "method": {"name": "r²SCAN, with Löwdin's projections of the states", "program": "our DFT code", "known_error": "In our tests on 61 crystals, our DFT code and VASP agreed within 0.05 eV on a centre and 1 point on a share nine times in ten, but another choice of orbitals often changes a share by 10 to 60% of itself, and typically moves a centre by 0.1 eV, or by 0.3 for an early metal's d and 0.7 for a metal's p."}, "notes": ["Our DFT code projects the states on free atoms' orbitals, made orthogonal by Löwdin's method, and our own script averages over energy, so counts and shares are approximate.", "A shell's centre is the mean energy of the middle 80% of its filled states, over all its element's atoms, and its marks are the means around their 10% and 90% points. Its count includes its share of the bonds, so a formally empty shell has one too.", "Energies are from the Fermi level, and states are counted down to −12 eV, or −17 for La 5d and Y 4d. A shell may have gaps between its marks, so its centre is a mean and needn't be a level. Weight in a distant band can pull a mark far out, and the centre too.", "Densities of states are of both spins, and are converged to about 5%, except beside narrow peaks and in dips. Those at the Fermi level are averaged over about 0.1 eV, so beside a steep edge they take in its tail.", "The rest of the states lies in shells that aren't named, such as most elements' outer s, or in no orbital, as between the atoms. Most metals' empty p shells aren't projected on, so their neighbours' counts and shares take in part of that weight.", "The d shells of La and Y are wide enough to take in part of the neighbours' states, so their weight in the filled states and at the Fermi level can be too high.", "The f shell of La is empty in the free atom, so its count is mixed in from other states, and its weight in the filled states and at the Fermi level depends much on the projection."], "caution": "The crystal's structure or ground state is in some doubt; see the notes after the results.", "values": {"filled_shells": {"La 5d": {"electrons_per_atom": 3.0, "centre_eV": -1.13, "lower_mark_eV": -2.8, "upper_mark_eV": -0.2}, "La 4f": {"electrons_per_atom": 0.1, "centre_eV": -0.6, "lower_mark_eV": -1.6, "upper_mark_eV": -0.1}, "Y 4d": {"electrons_per_atom": 2.4, "centre_eV": -1.05, "lower_mark_eV": -2.7, "upper_mark_eV": -0.2}}, "states_at_the_fermi_level_per_eV_per_atom": 0.96, "mean_states_per_eV_per_atom_in_ranges_from_the_fermi_level": {"−1.5 to 0 eV": 0.86, "−0.3 to 0 eV": 1.01, "0 to 0.3 eV": 0.88, "0 to 1.5 eV": 0.82}, "shares_at_the_fermi_level_percent": {"Y 4d": 49, "La 5d": 18, "La 4f": 2, "the rest": 31}, "states_at_the_fermi_level_per_eV_per_atom_of_its_element": {"La 5d": 1.36, "La 4f": 0.13, "Y 4d": 1.27}}, "structure": {"cell": {"a": 5.435, "c": 7.75}, "sites": [["La", "1a", 0, 0, 0], ["Y", "1b", 0, 0, 0.5], ["Y", "1c", 0.5, 0.5, 0], ["Y", "1d", 0.5, 0.5, 0.5], ["Mg", "4i", 0, 0.5, 0.2584]], "relaxed_in": "r²SCAN", "starting_structure": "a calculated one from the Alexandria database"}, "ground_state": {"method": "r²SCAN", "program": "our DFT code", "energy_above_hull_meV_per_atom": 6, "magnetic_order": "ferrimagnetic"}, "notes_on_the_results": {"notes": ["Within 1.5 eV of the Fermi level the density of states, per eV and atom and averaged over about 0.1 eV, is highest (1.18) at +1.25 eV. Within 1.5 eV of the Fermi level it is lowest (0.37) at +0.65 eV.", "The remaining notes are on the crystal's structure and ground state.", "Only some starts reach its moments, and DFT often gives such a metal moments that the real one lacks, so this one's may not be real."]}, "run_times": {"this_property": ["Our DFT code, r²SCAN single point with density of states, 2 runs (16 atoms, 5×5×5 k-mesh, 9×9×9 k-mesh for the density of states, spin-polarised): 75 to 96 s each on 16 vCPUs (AMD EPYC)."]}}